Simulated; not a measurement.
{"formula": "MnAl(HPO4)2(OH)·6H2O", "space_group": "P-1", "property": "electric field gradients and quadrupole couplings", "method": {"name": "r²SCAN+U+rVV10 (U = 1.7 eV on Mn)", "program": "dft", "known_error": "In our tests on 74 crystals, none a known magnet or with a U, 83 quadrupole couplings lay typically 10% from the measured ones, but small ones can be far off, and in four salts with nearly degenerate d orbitals Fe's Mössbauer splittings were mostly 1.6 to 3 times too large."}, "notes": ["The gradients are for atoms at rest. Vzz is the tensor's principal value of largest size. A coupling is the size of eQVzz/h, for the isotope's tabulated quadrupole moment Q (Stone, IAEA, INDC(NDS)-0833, 2021). A site's number counts its element's sites in the structure's order.", "The gradients are those of the magnetic state, whose order, uneven filling of the orbitals or slight distortion can give a site a gradient or an asymmetry that the structure's symmetry forbids. Where it makes a site's atoms differ, the largest is given. An NQR line leaves out the hyperfine field of that order, which would split it.", "Our tests had no ²H. Where water or a CH₃, NH₃ or NH₄ group turns, a measured coupling is an average, and can be far smaller.", "The remaining notes are on the crystal's structure and ground state.", "In our tests on oxides of divalent Mn or Ni, the gap in r²SCAN with a U was mostly too narrow, by up to 1.8 eV.", "r²SCAN+U+rVV10 can choose the wrong magnetic order, or give one to a crystal that really has none."], "caution": "Some of these results are doubtful; see the notes after them.", "structure": {"cell": {"a": 6.838, "b": 9.254, "c": 9.859, "alpha": 100.1, "beta": 107.42, "gamma": 97.49}, "sites": [["Mn", "2i", 0.1936, 0.7881, 0.4518], ["Al", "1a", 0, 0, 0], ["Al", "1d", 0.5, 0, 0], ["H", "2i", 0.01, 0.1581, 0.315], ["H", "2i", 0.0294, 0.4812, 0.3133], ["H", "2i", 0.0446, 0.4046, 0.1122], ["H", "2i", 0.1633, 0.532, 0.9091], ["H", "2i", 0.1835, 0.4944, 0.4728], ["H", "2i", 0.1755, 0.8074, 0.1843], ["H", "2i", 0.1956, 0.8116, 0.951], ["H", "2i", 0.218, 0.0886, 0.5721], ["H", "2i", 0.2193, 0.8199, 0.7285], ["H", "2i", 0.2772, 0.3484, 0.6303], ["H", "2i", 0.3475, 0.0916, 0.4628], ["H", "2i", 0.3768, 0.3927, 0.0337], ["H", "2i", 0.4157, 0.8287, 0.2402], ["H", "2i", 0.4172, 0.351, 0.5283], ["H", "2i", 0.4658, 0.4639, 0.2899], ["P", "2i", 0.2292, 0.2102, 0.8443], ["P", "2i", 0.3844, 0.2161, 0.2433], ["O", "2i", 0.0687, 0.158, 0.9131], ["O", "2i", 0.0916, 0.6099, 0.8758], ["O", "2i", 0.0933, 0.8067, 0.644], ["O", "2i", 0.1132, 0.5516, 0.4048], ["O", "2i", 0.1306, 0.2183, 0.686], ["O", "2i", 0.1655, 0.1214, 0.191], ["O", "2i", 0.2282, 0.9203, 0.9826], ["O", "2i", 0.276, 0.0268, 0.5087], ["O", "2i", 0.2911, 0.7839, 0.2583], ["O", "2i", 0.3276, 0.382, 0.9274], ["O", "2i", 0.361, 0.4154, 0.5923], ["O", "2i", 0.3576, 0.3785, 0.2147], ["O", "2i", 0.402, 0.1205, 0.8613], ["O", "2i", 0.4817, 0.8413, 0.8448], ["O", "2i", 0.4922, 0.233, 0.4069]], "relaxed_in": "r²SCAN+U+rVV10 (U = 1.7 eV on Mn)", "starting_structure": "a calculated one from the Open Quantum Materials Database"}, "values": {"sites": {"Mn": {"Vzz_1e21_V_per_m2": -3.34, "asymmetry": 0.6, "isotope": "55Mn", "quadrupole_coupling_size_MHz": 26.6, "highest_NQR_line_MHz": 7.52}, "Al1": {"Vzz_1e21_V_per_m2": -2.35, "asymmetry": 0.16, "Vzz_axis": "towards a neighbouring O", "isotope": "27Al", "quadrupole_coupling_size_MHz": 8.31, "highest_NQR_line_MHz": 2.48}, "Al2": {"Vzz_1e21_V_per_m2": -2.17, "asymmetry": 0.32, "Vzz_axis": "towards a neighbouring O", "isotope": "27Al", "quadrupole_coupling_size_MHz": 7.7, "highest_NQR_line_MHz": 2.27}, "H1": {"Vzz_1e21_V_per_m2": 3.62, "asymmetry": 0.13, "isotope": "2H", "quadrupole_coupling_size_MHz": 0.25, "highest_NQR_line_MHz": 0.196}, "H2": {"Vzz_1e21_V_per_m2": 3.52, "asymmetry": 0.13, "isotope": "2H", "quadrupole_coupling_size_MHz": 0.244, "highest_NQR_line_MHz": 0.191}, "H3": {"Vzz_1e21_V_per_m2": 4.11, "asymmetry": 0.1, "isotope": "2H", "quadrupole_coupling_size_MHz": 0.284, "highest_NQR_line_MHz": 0.22}, "H4": {"Vzz_1e21_V_per_m2": 3.77, "asymmetry": 0.11, "isotope": "2H", "quadrupole_coupling_size_MHz": 0.26, "highest_NQR_line_MHz": 0.202}, "H5": {"Vzz_1e21_V_per_m2": 3.42, "asymmetry": 0.15, "isotope": "2H", "quadrupole_coupling_size_MHz": 0.236, "highest_NQR_line_MHz": 0.186}, "H6": {"Vzz_1e21_V_per_m2": 3.43, "asymmetry": 0.15, "isotope": "2H", "quadrupole_coupling_size_MHz": 0.237, "highest_NQR_line_MHz": 0.187}, "H7": {"Vzz_1e21_V_per_m2": 3.66, "asymmetry": 0.09, "isotope": "2H", "quadrupole_coupling_size_MHz": 0.253, "highest_NQR_line_MHz": 0.195}, "H8": {"Vzz_1e21_V_per_m2": 3.45, "asymmetry": 0.14, "isotope": "2H", "quadrupole_coupling_size_MHz": 0.239, "highest_NQR_line_MHz": 0.187}, "H9": {"Vzz_1e21_V_per_m2": 3.48, "asymmetry": 0.16, "isotope": "2H", "quadrupole_coupling_size_MHz": 0.24, "highest_NQR_line_MHz": 0.19}, "H10": {"Vzz_1e21_V_per_m2": 3.21, "asymmetry": 0.11, "isotope": "2H", "quadrupole_coupling_size_MHz": 0.222, "highest_NQR_line_MHz": 0.173}, "H11": {"Vzz_1e21_V_per_m2": 3.52, "asymmetry": 0.13, "isotope": "2H", "quadrupole_coupling_size_MHz": 0.243, "highest_NQR_line_MHz": 0.191}, "H12": {"Vzz_1e21_V_per_m2": 3.44, "asymmetry": 0.11, "isotope": "2H", "quadrupole_coupling_size_MHz": 0.238, "highest_NQR_line_MHz": 0.185}, "H13": {"Vzz_1e21_V_per_m2": 3.63, "asymmetry": 0.13, "isotope": "2H", "quadrupole_coupling_size_MHz": 0.251, "highest_NQR_line_MHz": 0.196}, "H14": {"Vzz_1e21_V_per_m2": 3.14, "asymmetry": 0.12, "isotope": "2H", "quadrupole_coupling_size_MHz": 0.217, "highest_NQR_line_MHz": 0.169}, "H15": {"Vzz_1e21_V_per_m2": 2.21, "asymmetry": 0.11, "isotope": "2H", "quadrupole_coupling_size_MHz": 0.153, "highest_NQR_line_MHz": 0.119}, "P1": {"Vzz_1e21_V_per_m2": 3.48, "asymmetry": 0.4}, "P2": {"Vzz_1e21_V_per_m2": 3.0, "asymmetry": 0.37}, "O1": {"Vzz_1e21_V_per_m2": 9.34, "asymmetry": 0.24, "isotope": "17O", "quadrupole_coupling_size_MHz": 5.78, "highest_NQR_line_MHz": 1.72}, "O2": {"Vzz_1e21_V_per_m2": -13.8, "asymmetry": 0.9, "isotope": "17O", "quadrupole_coupling_size_MHz": 8.54, "highest_NQR_line_MHz": 2.3}, "O3": {"Vzz_1e21_V_per_m2": -14.5, "asymmetry": 0.67, "isotope": "17O", "quadrupole_coupling_size_MHz": 8.99, "highest_NQR_line_MHz": 2.51}, "O4": {"Vzz_1e21_V_per_m2": -14.6, "asymmetry": 0.64, "isotope": "17O", "quadrupole_coupling_size_MHz": 9.02, "highest_NQR_line_MHz": 2.54}, "O5": {"Vzz_1e21_V_per_m2": 8.39, "asymmetry": 0.21, "isotope": "17O", "quadrupole_coupling_size_MHz": 5.19, "highest_NQR_line_MHz": 1.54}, "O6": {"Vzz_1e21_V_per_m2": 9.12, "asymmetry": 0.4, "isotope": "17O", "quadrupole_coupling_size_MHz": 5.64, "highest_NQR_line_MHz": 1.64}, "O7": {"Vzz_1e21_V_per_m2": 11.3, "asymmetry": 0.87, "isotope": "17O", "quadrupole_coupling_size_MHz": 7.01, "highest_NQR_line_MHz": 1.89}, "O8": {"Vzz_1e21_V_per_m2": -14.4, "asymmetry": 0.69, "isotope": "17O", "quadrupole_coupling_size_MHz": 8.94, "highest_NQR_line_MHz": 2.49}, "O9": {"Vzz_1e21_V_per_m2": -13.8, "asymmetry": 0.69, "isotope": "17O", "quadrupole_coupling_size_MHz": 8.54, "highest_NQR_line_MHz": 2.38}, "O10": {"Vzz_1e21_V_per_m2": 11.9, "asymmetry": 0.93, "isotope": "17O", "quadrupole_coupling_size_MHz": 7.36, "highest_NQR_line_MHz": 1.97}, "O11": {"Vzz_1e21_V_per_m2": -11.6, "asymmetry": 0.88, "isotope": "17O", "quadrupole_coupling_size_MHz": 7.2, "highest_NQR_line_MHz": 1.94}, "O12": {"Vzz_1e21_V_per_m2": 10.7, "asymmetry": 0.88, "isotope": "17O", "quadrupole_coupling_size_MHz": 6.63, "highest_NQR_line_MHz": 1.79}, "O13": {"Vzz_1e21_V_per_m2": 9.05, "asymmetry": 0.37, "isotope": "17O", "quadrupole_coupling_size_MHz": 5.6, "highest_NQR_line_MHz": 1.64}, "O14": {"Vzz_1e21_V_per_m2": 9.41, "asymmetry": 0.3, "isotope": "17O", "quadrupole_coupling_size_MHz": 5.82, "highest_NQR_line_MHz": 1.72}, "O15": {"Vzz_1e21_V_per_m2": 8.67, "asymmetry": 0.12, "isotope": "17O", "quadrupole_coupling_size_MHz": 5.37, "highest_NQR_line_MHz": 1.61}}}, "ground_state": {"method": "r²SCAN+U+rVV10", "program": "dft", "energy_above_hull_meV_per_atom": 5, "magnetic_order": "ferromagnetic", "kind_of_order_is_decided_in_this_method": false}, "notes_on_the_results": {"notes": ["By Löwdin's projections, Al1's p orbital along the axis of Vzz holds 0.41 electrons, and the two across it 0.41 each on average; Al2's p orbital along the axis of Vzz holds 0.41 electrons, and the two across it 0.41 each on average. These counts move charge from anions to cations, so they compare only between sites with like neighbours, and to about 0.03 electron. In our tests an imbalance of under 0.2 electron followed the gradient poorly.", "Where the asymmetry is near 1, Vzz's sign and axis say little.", "The remaining notes are on the crystal's structure and ground state.", "The magnetic order is undecided, since the lowest states are too close to rank with confidence.", "The gap depends on the order: in r²SCAN+U+rVV10 and on the same k-points, another state, with opposed spins and no net moment, has a gap that is 0.10 eV wider."]}, "run_times": {"this_property": ["r²SCAN+U+rVV10 single point with electric field gradients (68 atoms, 72 k-points, spin-polarised): 1.7 min on 16 vCPUs (AMD EPYC).", "r²SCAN+U+rVV10 single point (68 atoms, 72 k-points, spin-polarised): 2.3 min on 16 vCPUs (AMD EPYC).", "Together these used 64 vCPU-minutes."]}}